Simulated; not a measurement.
{"formula": "Hf2AgGa3", "space_group": "Cm", "property": "relaxed structure and formation energy", "method": {"name": "r²SCAN", "program": "dft", "known_error": "On alloys and other crystals with few anions or none in our tests, it missed measured formation enthalpies by 0.05 eV per atom and volumes by 1.5% on average. Its competing phases and elements may have used any of our builds. Put on one zero, their energies agreed within 0.13 meV per atom in nine of ten, but about one magnetic run in fifty ended in another state."}, "notes": ["A learned potential took the relaxation's first steps, and DFT finished it. No distortion of lower symmetry was looked for, except any that an order of spins or orbitals brings, so the crystal may be unstable against one.", "The values with spin–orbit coupling rest on a further run, with no atom moved. All the others leave it out.", "The hull is built from a list of measured and predicted phases of these elements, in the same method. Most of those were relaxed by a learned potential and then loosely by DFT, which in a few left the potential's cell as it was.", "In our tests the cohesive energies of 22 transition metals missed by 0.4 eV per atom on average, and a compound carries its elements' errors in proportion.", "The states at the Fermi level are averaged over about 0.1 eV.", "A label such as Hf1 counts that element's sites, in the structure's order.", "The formation energy is relative to hcp Hf, fcc Ag and α-Ga.", "Our list of phases has no other structure of this formula, so none was compared."], "structure": {"cell": {"a": 9.975, "b": 4.142, "c": 6.551, "beta": 129.29}, "sites": [["Hf", "2a", 0, 0, 0], ["Hf", "2a", 0.1066, 0, 0.6173], ["Ag", "2a", 0.3889, 0, 0.2133], ["Ga", "2a", 0.3926, 0, 0.6208], ["Ga", "2a", 0.7079, 0, 0.4179], ["Ga", "2a", 0.71, 0, -0.0004]], "relaxed_in": "r²SCAN", "before_relaxation": {"source": "a guess, made by putting other elements into another crystal's structure, and relaxing or resizing it with learned potentials", "space_group": "Cm", "cell": {"a": 10.105, "b": 4.087, "c": 6.656, "beta": 129.85}, "sites": [["Hf", "2a", 0, 0, 0], ["Hf", "2a", 0.1284, 0, 0.6396], ["Ag", "2a", 0.4014, 0, 0.228], ["Ga", "2a", 0.4037, 0, 0.625], ["Ga", "2a", 0.7162, 0, 0.4235], ["Ga", "2a", 0.7184, 0, 0.0168]]}}, "values": {"formation_energy_eV_per_atom": -0.372, "energy_above_hull_meV_per_atom": 95, "cohesive_energy_eV_per_atom": 4.39, "band_gap_eV": 0.0, "states_at_fermi_level_per_eV_per_atom": 0.35, "unenhanced_sommerfeld_coefficient_mJ_per_K2_per_mol_of_atoms": 0.82, "density_g_per_cm3": 10.69, "volume_Å3_per_atom": 17.46, "magnetic_order": "none", "formation_energy_with_spin_orbit_eV_per_atom": -0.372, "band_gap_with_spin_orbit_eV": 0.0, "states_at_fermi_level_with_spin_orbit_per_eV_per_atom": 0.35, "dimensions_of_bonding": 3, "is_polar": true, "nearest_neighbours_Å": {"Ag–Ga": 2.5, "Ga–Ga": 2.5, "Hf–Ga": 2.84}, "neighbours": {"Hf1": "8 Ga at 2.87 to 2.99 Å, 3 Ag (2 at 3.07 and 1 at 3.18 Å) and 4 Hf (1 at 3.29, 1 at 3.47 and 2 at 3.68 Å) [1 more Ga at 3.42 Å]", "Hf2": "9 Ga at 2.84 to 3.43 Å, 3 Ag (2 at 2.95 and 1 at 3.04 Å) and 4 Hf (1 at 3.29, 1 at 3.47 and 2 at 3.68 Å)", "Ag": "4 Ga (2 at 2.50, 1 at 2.55 and 1 at 2.65 Å) and 6 Hf at 2.95 to 3.18 Å", "Ga1": "3 Ga (1 at 2.50 and 2 at 2.52 Å), 1 Ag at 2.65 Å and 5 Hf (1 at 2.84, 2 at 2.87 and 2 at 2.99 Å)", "Ga2": "3 Ga (2 at 2.52 and 1 at 2.75 Å), 1 Ag at 2.55 Å and 6 Hf at 2.95 to 3.31 Å", "Ga3": "2 Ga at 2.50 and 2.75 Å, 2 Ag at 2.50 Å and 5 Hf (3 at 2.89 and 2 at 2.95 Å)"}, "lowest_mixture_of_other_formulas": [{"formula": "Hf2Ga3", "space_group": "Fdd2", "share_of_atoms": 0.833, "formation_energy_eV_per_atom": -0.561, "structure_is_from": "the Materials Project"}, {"formula": "Ag", "share_of_atoms": 0.167}], "energy_above_that_mixture_meV_per_atom": 95}, "notes_on_the_results": {"notes": ["The relaxed crystal is itself among the listed phases, one built by analogy with a form of Hf₂CuGa₃.", "No lower state came from starting with parallel spins."]}, "run_times": {"relaxation_and_ground_state": ["The learned potential PET-MAD, first guess at the structure, which DFT may not use (6 atoms): 10 s on 4 vCPUs (Intel Xeon).", "r²SCAN single point, 5 runs (6 atoms): from 16 s (360 k-points, light settings) to 54 s (360 k-points, spin-polarised, light settings) on 4 vCPUs (Intel Xeon), summing to 2.8 min.", "r²SCAN relaxation (6 atoms, 360 k-points, 8 steps): 14 s on 16 vCPUs (AMD EPYC).", "r²SCAN single point with band energies (6 atoms, 450 k-points, bands at 577 k-points): 14 s on 16 vCPUs (AMD EPYC).", "r²SCAN single point with density of states (6 atoms, 192 k-points, 1,536-point k-mesh for the density of states): 11 s on 16 vCPUs (AMD EPYC).", "r²SCAN+SOC single point with density of states (6 atoms, 192 k-points, 1,536-point k-mesh for the density of states): 51 s on 16 vCPUs (Intel Xeon).", "Together these used 36 vCPU-minutes."]}}